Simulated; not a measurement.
{"formula": "Mg2FeRh5B2", "space_group": "P4/mbm", "property": "altermagnetism and spin splitting", "method": {"name": "r²SCAN", "program": "dft", "known_error": "Its classing of a given order agreed with a second analysis for all 137 antiferromagnets in our tests, so it is as sure as the calculated order and structure."}, "notes": ["The remaining notes are on the crystal's structure and ground state.", "r²SCAN can give a metal moments that are too large, or that the real one lacks, and can choose the wrong order."], "caution": "The crystal's structure or ground state is in some doubt; see the notes after the results.", "structure": {"cell": {"a": 9.322, "c": 2.909}, "sites": [["Mg", "4g", 0.1763, 0.6763, 0], ["Fe", "2a", 0, 0, 0], ["Rh", "2c", 0, 0.5, 0.5], ["Rh", "8j", 0.0708, 0.2152, 0.5], ["B", "4g", 0.3741, 0.8741, 0]], "relaxed_in": "r²SCAN", "starting_structure": "a calculated one from the Alexandria database"}, "values": {"is_altermagnet": false, "largest_spin_moment_within_a_sphere_μB": 3.4, "best_other_order_less_best_altermagnet_meV_per_magnetic_atom": -30}, "ground_state": {"method": "r²SCAN", "program": "dft", "energy_above_hull_meV_per_atom": 0, "magnetic_order": "antiferromagnetic", "kind_of_order_is_decided_in_this_method": false}, "notes_on_the_results": {"notes": ["In the calculated order, spins are parallel out to 5.82 Å, and opposed in half of the Fe–Fe pairs at 6.59 Å and in half at 7.21 Å. The real crystal's pattern can be another.", "It isn't an altermagnet, since a translation takes one spin's atoms to the other's, which makes the two spins' bands the same at every k-point. Of the orders that were searched, the best altermagnet lies 30 meV per Fe higher. That compares the best order of each sort on the structure and k-points of the search's rougher runs, and so leaves out what each gains by relaxing. The two oppose about the same shares of the near pairs of spins, so a list of orders by those shares may show them as one.", "The remaining notes are on the crystal's structure and ground state.", "The magnetic order is undecided, since the lowest states are too close to rank with confidence."]}}